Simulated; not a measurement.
{"formula": "ScSiTe3", "space_group": "P-31m", "property": "surface energy and band edges", "of": {"face": "(0 0 0 1)", "termination": "3 Te, with Si at 0.71 Å beneath it as cut"}, "method": {"name": "r²SCAN+rVV10 on a slab, with HSE06 for the band edges that are marked so", "program": "dft", "known_error": "In our tests on ten faces, ionisation energies were on average 0.4 eV off in HSE06 and 0.8 in r²SCAN, and up to 1.1 and 1.7 too low (MgO), and seven faces' affinities 0.3 and 0.4 eV off on average, and up to 0.9 and 1.2; the surface energy is untested."}, "notes": ["Layers, chains or molecules can stay where the learned potential left them, with forces under the limit, so the outer atoms' moves are unsure.", "The cut breaks no bond between nearest neighbours.", "The slab is bare and stoichiometric. A learned potential (PET-OMat) chose its cut and starting positions, from which r²SCAN+rVV10 relaxed it, with its middle held. A reconstruction may have been missed.", "The remaining notes are on the crystal's structure and ground state.", "Without spin–orbit coupling, a narrow gap in r²SCAN+rVV10 of a compound of Sb, Te, Hg or Tl can be too wide as well as too narrow.", "With spin–orbit coupling a gap in r²SCAN+rVV10 is usually too narrow, so it needn't be nearer the real one than the gap without."], "structure": {"cell": {"a": 7.023, "c": 7.161}, "sites": [["Sc", "2c", "1/3", "2/3", 0], ["Si", "2e", 0, 0, 0.1596], ["Te", "6k", 0.3433, 0, 0.2591]], "relaxed_in": "r²SCAN+rVV10", "starting_structure": "a guess, made by putting other elements into another crystal's structure, and relaxing or resizing it with learned potentials", "slab": {"atoms": 30, "thickness_A": 21.5, "surface_cell": {"a": 7.02, "b": 7.02, "gamma": 120.0}}}, "values": {"surface_energy_J_per_m2": 0.14, "cleavage_energy_meV_per_A2": 17.4, "ionisation_energy_eV": 5.65, "electron_affinity_eV": 4.83, "ionisation_energy_hse06_eV": 5.84, "electron_affinity_hse06_eV": 4.6, "gap_at_face_eV": 0.82, "tensile_surface_stress_averaged_over_directions_N_per_m": 0.0, "outer_atoms_move_out_from_slab_middle_A": {"Te": 0.0}}, "ground_state": {"method": "r²SCAN+rVV10", "program": "dft", "energy_above_hull_meV_per_atom": 0, "magnetic_order": "none"}, "notes_on_the_results": {"notes": ["The values leave out spin–orbit coupling, which takes the crystal's gap from 0.82 to 0.58 eV, and can move both band edges."]}, "run_times": {"this_property": ["The learned potential PET-OMat, first guess at the structure, which DFT may not use (10 atoms): 9 s on 4 vCPUs (AMD EPYC).", "The learned potential PET-OMat, screening and relaxations of candidate slabs (at most 128 atoms, 13 faces): 4.4 min on 16 vCPUs (AMD EPYC).", "r²SCAN+rVV10 relaxation in a fixed cell, 2 runs (16 k-points, cell with vacuum, 2 steps): 10 s (20 atoms) and 12 s (30 atoms) on 16 vCPUs (AMD EPYC).", "r²SCAN+rVV10 single point, 3 runs: from 10 s (10 atoms, 80 k-points) to 20 s (20 atoms, 16 k-points, cell with vacuum) on 4 vCPUs (AMD EPYC), summing to 45 s.", "r²SCAN+rVV10 single point (30 atoms, 16 k-points, cell with vacuum): 13 s on 16 vCPUs (AMD EPYC).", "r²SCAN+rVV10 single point with band energies (30 atoms, 16 k-points, bands at 7 k-points, cell with vacuum): 13 s on 16 vCPUs (AMD EPYC).", "r²SCAN+rVV10 single point with band energies (10 atoms, 4×4×4 k-mesh, bands at 1 k-point): 9 s on 4 vCPUs (AMD EPYC).", "HSE06 single point with band energies (10 atoms, 4×4×4 k-mesh, bands at 4 k-points): 35 s on 16 vCPUs (AMD EPYC).", "HSE06 single point (20 atoms, 9 k-points, cell with vacuum): 3.5 min on 16 vCPUs (Intel Xeon).", "Together these used 2.6 vCPU-hours."]}}